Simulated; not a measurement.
{"material": "amorphous SiO₂/largely crystalline HfO₂ with an oxide layer of 50% Po and 50% Ti", "family": "dipole layers between amorphous silica and largely crystalline hafnia", "design": {"dopant": "Po", "codopant": "Ti", "share": 50}, "added_cations_1e14_per_cm2": {"Po": 3.63, "Ti": 3.63}, "method": "Learned potentials made this structure. NEP89 quenched the two films, and PET-MAD relaxed them, and then, with every mass set to 25 u, melted the middle of the stack at 5000 K, held it at 3200 K for 4.5 ps, cooled it to 1400 K in 9 ps and then to 100 K, and relaxed it. r²SCAN at 500 eV (PAW, Γ point, dipole correction) then relaxed it for up to 12 steps, towards 0.12 eV/Å. Atoms tagged 0 stayed where the potentials put them, and those tagged 2 moved as one body. The undoped stacks' and crystalline oxides' values were calculated beforehand in the DFT code, with the same PAW files. A threshold shift is the vacuum step of a blank, which is the same stack with a layer of HfO₂, less this stack's.", "check_against_measurements": "This method missed its check: for six elements, differences between mean shifts were 0.32 V off, where 0.25 was allowed and predicting no change gives 0.44. That supports a large change's direction, and not its size. The other quantities are unchecked. No measured shift was compared for Po. Measured with Ti alone, in other stacks: about +0.25 V for 1 nm of its oxide (Maeng et al., Applied Physics Letters 96, 082905, 2010).", "limits": "There is no silicon channel, gate metal or fixed charge, and the layer was put at the interface by hand. The potentials have no explicit long-range electrostatics. PET-MAD's energies favour large dipoles more than r²SCAN's do, so it probably exaggerates differences between layers. The slab's free faces can set its gap. The melt's height is fixed by an assumed volume for each oxide, which the added thickness mostly repeats.", "note": "This is one small glass. Its step scatters from glass to glass by 0.6 to 1.2 V, depending on the layer, so only the mean of many is a prediction. A state's shares are as the DFT code divides it among the atoms, and another division would give other shares.", "zero_of_the_shifts": "The blank only adds HfO₂ to HfO₂, which should shift nothing, yet its vacuum step lies 0.26 ± 0.05 V from that of the stack with no layer, for an unknown cause. So the zero of these shifts is unsure by about that much, and those from the blank were mostly more negative than the measured ones.", "threshold_shift_of_all_cells_V": {"mean": -0.823, "standard_error": 0.069, "cells": 125, "mean_from_the_stack_with_no_layer": -0.55}, "r2SCAN": {"vacuum_step_hafnia_less_silica_eV": -0.746, "slab_gap_eV": 2.215, "highest_filled_state_shares": {"O": 0.95, "Si": 0.0, "Hf": 0.05, "Po": 0.0, "Ti": 0.0}, "lowest_empty_state_shares": {"O": 0.47, "Si": 0.04, "Hf": 0.0, "Po": 0.48, "Ti": 0.0}, "threshold_shift_V": -0.356, "largest_force_left_eV_per_angstrom": 0.103, "dopants": {"Po": {"effective_coordination_number": 4.07, "oxygen_bond_angstrom": 2.114, "share_of_its_oxygens_on_Si": 0.53, "share_of_its_oxygens_on_Hf": 0.29}, "Ti": {"effective_coordination_number": 4.38, "oxygen_bond_angstrom": 1.872, "share_of_its_oxygens_on_Si": 0.18, "share_of_its_oxygens_on_Hf": 0.59}}, "Si_O_Si_bridges": 42, "oxygens_on_one_Si": 12, "O_O_bonds": 0}, "structure_from_the_learned_potentials": {"cell_angstrom": [10.5, 10.5, 29.0], "elements": "O Si O Si O O Si Si O Si O Si O O O O Si O O O O Si Si O O O Si O O O O O Si O O O O Si O O O O Si O O Si Si Si O O O Si O O Si O O O O O O Si Si O O O O O Si Si Si Si O O O O O Hf O Hf O Hf O O O O Hf O O O Hf O O O Hf Hf O O O O O Hf O O O Hf O O O O O Hf Hf Hf Hf Hf Hf O O Hf O O O O Hf Hf O Hf O O Hf O Hf O O O O Hf Hf Hf O O O O Po O O O O O O O Po O Ti O O Po O O Ti O Po O O Ti Ti O", "tags": "110001111000001110101000011001101010100010010100000011001001111111111100121211121111221212211211111221221222122112122122212212122222111122121211111111111111111111111111", "positions_angstrom": [[1.769, 9.161, 13.072], [6.923, 1.152, 10.492], [5.775, 4.204, 5.44], [0.482, 7.724, 6.083], [7.397, 4.171, 7.45], [2.488, 3.664, 9.823], [4.638, 10.181, 11.921], [2.822, 6.408, 14.928], [8.111, 1.236, 11.564], [7.151, 4.893, 6.003], [1.87, 5.605, 8.318], [2.647, 4.184, 8.329], [4.549, 8.046, 6.341], [10.038, 4.964, 7.314], [6.843, 2.47, 9.539], [6.594, 5.319, 10.408], [5.898, 6.668, 9.871], [0.224, 9.252, 5.539], [7.097, 7.861, 9.851], [6.677, 8.81, 7.454], [5.613, 0.955, 11.402], [1.114, 0.074, 5.991], [10.056, 5.0, 5.683], [2.691, 8.866, 8.244], [0.391, 0.531, 7.359], [3.249, 6.363, 13.356], [3.465, 5.865, 11.825], [0.072, 7.45, 7.658], [1.223, 1.496, 5.21], [10.272, 5.888, 9.872], [9.152, 2.755, 20.006], [8.544, 4.627, 5.179], [2.834, 9.792, 9.616], [0.797, 4.043, 5.203], [10.347, 2.448, 12.093], [3.434, 2.932, 5.494], [6.971, 10.376, 9.55], [5.918, 7.465, 6.972], [4.088, 4.281, 7.593], [10.306, 6.548, 5.201], [7.436, 6.498, 12.691], [8.363, 1.619, 7.544], [0.286, 5.98, 8.339], [10.218, 10.318, 11.974], [2.669, 10.062, 6.044], [9.577, 3.814, 12.641], [9.507, 0.617, 8.167], [7.537, 9.067, 8.799], [5.611, 6.534, 8.264], [2.092, 7.518, 6.031], [8.942, 9.605, 8.272], [4.738, 3.371, 6.397], [5.649, 10.411, 16.659], [9.883, 1.178, 9.668], [7.131, 2.637, 7.934], [1.788, 3.089, 7.456], [0.146, 5.054, 12.498], [5.706, 2.26, 7.167], [6.842, 6.506, 6.035], [8.465, 4.209, 11.551], [2.934, 0.906, 9.461], [9.702, 1.189, 11.277], [7.169, 5.114, 11.906], [5.464, 9.258, 12.902], [4.585, 6.686, 10.88], [4.104, 9.392, 10.587], [3.399, 0.767, 12.361], [1.479, 9.325, 10.383], [0.772, 9.07, 11.794], [0.474, 6.164, 11.332], [1.808, 2.898, 5.819], [3.081, 8.616, 6.679], [0.122, 5.385, 17.907], [2.111, 9.045, 23.817], [2.256, 2.22, 15.976], [5.611, 9.043, 23.813], [6.494, 4.97, 15.698], [0.475, 6.686, 19.533], [6.597, 8.007, 17.7], [3.862, 2.646, 23.379], [6.791, 8.004, 15.153], [2.052, 9.426, 18.576], [5.622, 5.454, 20.197], [4.067, 7.174, 15.596], [3.864, 4.115, 21.988], [7.363, 4.114, 21.997], [5.755, 4.122, 18.566], [2.12, 6.602, 23.762], [9.454, 8.091, 14.412], [0.361, 4.118, 22.001], [7.36, 2.641, 23.384], [2.756, 4.901, 15.649], [5.596, 0.272, 20.087], [9.11, 6.601, 23.769], [7.264, 6.919, 19.677], [3.792, 1.768, 19.682], [2.11, 2.749, 19.719], [5.748, 2.375, 15.183], [2.156, 5.578, 20.059], [2.115, 3.794, 23.809], [7.365, 1.389, 21.798], [4.337, 1.461, 16.282], [3.869, 6.644, 21.803], [0.353, 1.392, 21.803], [8.826, 3.579, 14.08], [5.614, 5.233, 22.285], [0.359, 9.364, 22.004], [7.364, 6.642, 21.807], [7.41, 2.927, 18.144], [3.86, 9.364, 21.997], [9.109, 3.793, 23.817], [5.711, 6.641, 16.435], [3.829, 6.789, 19.666], [3.862, 7.895, 23.39], [0.438, 1.7, 19.677], [0.361, 7.897, 23.397], [9.111, 5.234, 22.293], [2.127, 0.236, 20.186], [5.612, 1.35, 23.749], [7.361, 7.894, 23.393], [3.86, 1.389, 21.798], [9.096, 0.235, 20.182], [7.363, 9.361, 21.999], [5.612, 6.6, 23.763], [5.376, 9.504, 18.522], [0.36, 2.646, 23.387], [6.308, 4.155, 12.925], [5.612, 10.477, 22.28], [0.363, 6.644, 21.812], [9.109, 9.045, 23.821], [2.11, 10.481, 22.286], [5.608, 3.792, 23.81], [9.063, 4.184, 18.587], [1.371, 7.042, 15.258], [7.401, 5.489, 18.235], [9.185, 5.504, 20.148], [2.109, 1.354, 23.754], [9.109, 10.481, 22.287], [7.41, 1.519, 19.684], [2.114, 5.234, 22.287], [3.644, 0.365, 18.142], [9.107, 1.351, 23.76], [5.588, 8.019, 20.014], [3.761, 8.308, 18.207], [1.055, 3.852, 16.228], [0.023, 2.835, 17.843], [5.638, 2.767, 20.054], [2.06, 6.234, 11.099], [10.478, 7.658, 11.773], [0.576, 8.097, 17.93], [9.025, 9.044, 16.813], [7.559, 10.43, 18.283], [3.747, 2.453, 10.845], [4.615, 5.774, 17.962], [9.3, 9.548, 18.594], [7.75, 10.338, 14.703], [0.99, 9.821, 15.711], [1.781, 0.43, 14.177], [3.755, 4.276, 11.969], [9.026, 8.005, 19.59], [7.311, 9.596, 16.205], [2.041, 8.04, 20.002], [7.602, 8.54, 13.343], [0.338, 0.132, 18.363], [3.522, 0.12, 15.014], [6.877, 3.634, 14.557], [0.07, 8.267, 15.783], [4.374, 2.816, 17.848]]}, "structure_after_r2SCAN": {"cell_angstrom": [10.5, 10.5, 29.0], "elements": "O Si O Si O O Si Si O Si O Si O O O O Si O O O O Si Si O O O Si O O O O O Si O O O O Si O O O O Si O O Si Si Si O O O Si O O Si O O O O O O Si Si O O O O O Si Si Si Si O O O O O Hf O Hf O Hf O O O O Hf O O O Hf O O O Hf Hf O O O O O Hf O O O Hf O O O O O Hf Hf Hf Hf Hf Hf O O Hf O O O O Hf Hf O Hf O O Hf O Hf O O O O Hf Hf Hf O O O O Po O O O O O O O Po O Ti O O Po O O Ti O Po O O Ti Ti O", "tags": "110001111000001110101000011001101010100010010100000011001001111111111100121211121111221212211211111221221222122112122122212212122222111122121211111111111111111111111111", "positions_angstrom": [[2.023, 9.25, 13.002], [7.053, 1.18, 10.497], [5.775, 4.204, 5.44], [0.482, 7.724, 6.083], [7.397, 4.171, 7.45], [2.508, 3.621, 9.815], [4.825, 10.215, 11.817], [3.193, 6.456, 14.828], [8.237, 1.228, 11.571], [7.151, 4.893, 6.003], [1.87, 5.605, 8.318], [2.647, 4.184, 8.329], [4.549, 8.046, 6.341], [10.038, 4.964, 7.314], [6.899, 2.489, 9.542], [6.843, 5.322, 10.306], [6.041, 6.63, 9.832], [0.224, 9.252, 5.539], [7.185, 7.852, 9.829], [6.677, 8.81, 7.454], [5.731, 1.073, 11.388], [1.114, 0.074, 5.991], [10.056, 5.0, 5.683], [2.691, 8.866, 8.244], [0.391, 0.531, 7.359], [3.495, 6.27, 13.253], [3.67, 5.758, 11.742], [0.072, 7.45, 7.658], [1.223, 1.496, 5.21], [10.352, 5.895, 9.891], [9.675, 2.901, 19.745], [8.544, 4.627, 5.179], [2.948, 9.832, 9.55], [0.797, 4.043, 5.203], [10.548, 2.378, 12.048], [3.434, 2.932, 5.494], [7.011, 10.384, 9.578], [5.918, 7.465, 6.972], [4.088, 4.281, 7.593], [10.306, 6.548, 5.201], [7.945, 6.559, 12.463], [8.363, 1.619, 7.544], [0.286, 5.98, 8.339], [10.291, 10.246, 11.957], [2.669, 10.062, 6.044], [9.818, 3.784, 12.543], [9.507, 0.617, 8.167], [7.537, 9.067, 8.799], [5.611, 6.534, 8.264], [2.092, 7.518, 6.031], [8.942, 9.605, 8.272], [4.738, 3.371, 6.397], [6.133, 10.53, 16.393], [9.932, 1.166, 9.654], [7.131, 2.637, 7.934], [1.788, 3.089, 7.456], [0.393, 5.011, 12.43], [5.706, 2.26, 7.167], [6.842, 6.506, 6.035], [8.711, 4.135, 11.433], [3.095, 0.922, 9.278], [9.826, 1.142, 11.267], [7.505, 5.173, 11.778], [5.787, 9.302, 12.666], [4.779, 6.619, 10.864], [4.252, 9.439, 10.482], [3.517, 0.839, 12.144], [1.608, 9.474, 10.374], [0.971, 9.101, 11.788], [0.692, 6.143, 11.28], [1.808, 2.898, 5.819], [3.081, 8.616, 6.679], [0.668, 5.474, 17.633], [2.653, 9.207, 23.546], [2.699, 2.326, 15.731], [6.154, 9.205, 23.541], [6.776, 5.025, 15.683], [1.012, 6.813, 19.286], [7.075, 8.147, 17.433], [4.404, 2.808, 23.108], [7.232, 8.069, 14.914], [2.552, 9.564, 18.282], [6.16, 5.615, 19.913], [4.426, 7.341, 15.344], [4.406, 4.277, 21.717], [7.906, 4.276, 21.726], [6.28, 4.28, 18.244], [2.662, 6.764, 23.49], [9.894, 8.266, 14.194], [0.903, 4.28, 21.729], [7.903, 2.803, 23.112], [3.246, 5.007, 15.644], [6.115, 0.449, 19.817], [9.653, 6.763, 23.497], [7.767, 7.066, 19.433], [4.317, 1.931, 19.419], [2.632, 2.904, 19.422], [6.158, 2.426, 14.922], [2.688, 5.729, 19.791], [2.657, 3.956, 23.537], [7.908, 1.551, 21.526], [4.756, 1.55, 16.054], [4.412, 6.806, 21.531], [0.896, 1.554, 21.531], [9.103, 3.631, 13.997], [6.156, 5.395, 22.014], [0.901, 9.526, 21.732], [7.906, 6.804, 21.535], [7.949, 3.066, 17.854], [4.402, 9.526, 21.725], [9.652, 3.955, 23.545], [6.078, 6.826, 16.203], [4.348, 6.95, 19.419], [4.405, 8.057, 23.118], [0.973, 1.834, 19.426], [0.903, 8.059, 23.125], [9.654, 5.396, 22.021], [2.663, 0.388, 19.894], [6.155, 1.512, 23.478], [7.904, 8.056, 23.122], [4.402, 1.551, 21.526], [9.615, 0.39, 19.909], [7.906, 9.523, 21.727], [6.155, 6.762, 23.491], [5.886, 9.656, 18.287], [0.902, 2.808, 23.116], [6.58, 4.361, 12.857], [6.155, 10.639, 22.008], [0.906, 6.806, 21.54], [9.652, 9.207, 23.55], [2.652, 10.643, 22.014], [6.151, 3.954, 23.538], [9.572, 4.329, 18.354], [1.702, 7.0, 15.127], [7.951, 5.637, 18.001], [9.748, 5.659, 19.879], [2.652, 1.516, 23.482], [9.652, 10.643, 22.015], [7.918, 1.686, 19.415], [2.657, 5.396, 22.015], [4.146, 0.508, 17.865], [9.65, 1.513, 23.488], [6.113, 8.192, 19.76], [4.284, 8.457, 17.942], [1.509, 3.988, 16.035], [0.536, 2.948, 17.579], [6.175, 2.944, 19.75], [2.272, 6.142, 11.008], [10.77, 7.648, 11.73], [1.05, 8.207, 17.684], [9.495, 9.176, 16.578], [8.053, 10.573, 18.022], [3.933, 2.427, 10.627], [5.088, 5.937, 17.736], [9.796, 9.696, 18.373], [8.167, 10.408, 14.427], [1.563, 9.842, 15.639], [2.154, 0.527, 14.089], [3.992, 4.165, 11.85], [9.524, 8.16, 19.345], [7.773, 9.7, 15.969], [2.55, 8.196, 19.717], [8.034, 8.616, 13.142], [0.84, 0.268, 18.106], [3.971, 0.242, 14.708], [7.198, 3.769, 14.444], [0.507, 8.351, 15.613], [4.894, 2.947, 17.558]]}, "run_times": ["melt and quench of 2 cells with the learned potential PET-MAD, 64 runs (168 atoms): 2,137 to 4,847 s each on 4 vCPUs (AMD EPYC, Intel Xeon).", "r²SCAN relaxation, 127 runs (168 atoms): 443 to 2,405 s each on 16 vCPUs (AMD EPYC, Intel Xeon).", "HSE06 single point, 4 runs (168 atoms): 873 to 1,854 s each on 16 vCPUs (AMD EPYC, Intel Xeon)."]}